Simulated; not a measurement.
{"formula": "Ti2Ta4W3", "space_group": "P-3m1", "property": "orbital make-up of the electronic states", "method": {"name": "r²SCAN, with Löwdin's projections of the states", "program": "our DFT code", "known_error": "In our tests on 61 crystals, our DFT code and VASP agreed within 0.05 eV on a centre and 1 point on a share nine times in ten, but another choice of orbitals often changes a share by 10 to 60% of itself, and typically moves a centre by 0.1 eV, or by 0.3 for an early metal's d and 0.7 for a metal's p."}, "notes": ["Our DFT code projects the states on free atoms' orbitals, made orthogonal by Löwdin's method, and our own script averages over energy, so counts and shares are approximate.", "A shell's centre is the mean energy of the middle 80% of its filled states, over all its element's atoms, and its marks are the means around their 10% and 90% points. Its count includes its share of the bonds, so a formally empty shell has one too.", "Energies are from the Fermi level, and states are counted down to −17 eV. A shell may have gaps between its marks, so its centre is a mean and needn't be a level. Weight in a distant band can pull a mark far out, and the centre too.", "Densities of states are of both spins, and are converged to about 5%, except beside narrow peaks and in dips. Those at the Fermi level are averaged over about 0.1 eV, so beside a steep edge they take in its tail.", "The rest of the states lies in shells that aren't named, such as most elements' outer s, or in no orbital, as between the atoms. Most metals' empty p shells aren't projected on, so their neighbours' counts and shares take in part of that weight.", "These states are calculated without spin–orbit coupling, which would split Ta 5d and W 5d."], "caution": "The crystal's structure or ground state is in some doubt; see the notes after the results.", "structure": {"cell": {"a": 4.554, "c": 8.475}, "sites": [["Ti", "2d", "1/3", "2/3", 0.2291], ["Ta", "2c", 0, 0, 0.3323], ["Ta", "2d", "1/3", "2/3", 0.8891], ["W", "1a", 0, 0, 0], ["W", "2d", "1/3", "2/3", 0.5564]], "relaxed_in": "r²SCAN", "starting_structure": "a calculated one from the Alexandria database"}, "values": {"filled_shells": {"Ti 3d": {"electrons_per_atom": 2.9, "centre_eV": -1.4, "lower_mark_eV": -3.7, "upper_mark_eV": -0.2}, "Ta 5d": {"electrons_per_atom": 4.1, "centre_eV": -1.92, "lower_mark_eV": -3.9, "upper_mark_eV": -0.4}, "W 5d": {"electrons_per_atom": 5.0, "centre_eV": -2.07, "lower_mark_eV": -3.9, "upper_mark_eV": -0.6}}, "states_at_the_fermi_level_per_eV_per_atom": 0.88, "mean_states_per_eV_per_atom_in_ranges_from_the_fermi_level": {"−1.5 to 0 eV": 1.23, "−0.3 to 0 eV": 1.22, "0 to 0.3 eV": 0.8, "0 to 1.5 eV": 0.58}, "shares_at_the_fermi_level_percent": {"Ta 5d": 36, "Ti 3d": 27, "W 5d": 19, "the rest": 18}, "states_at_the_fermi_level_per_eV_per_atom_of_its_element": {"Ti 3d": 1.09, "Ta 5d": 0.72, "W 5d": 0.5}}, "ground_state": {"method": "r²SCAN", "program": "our DFT code", "energy_above_hull_meV_per_atom": 47, "magnetic_order": "antiferromagnetic"}, "notes_on_the_results": {"notes": ["Within 1.5 eV of the Fermi level the density of states, per eV and atom and averaged over about 0.1 eV, is highest (1.48) at −0.70 eV. It stays above half of that from −2.18 to +0.68 eV, which reaches beyond those 1.5 eV. Within 1.5 eV of the Fermi level it is lowest (0.32) at +1.00 eV.", "The remaining notes are on the crystal's structure and ground state.", "DFT often gives a metal weak moments that the real one lacks, so this one's may not be real."]}, "run_times": {"this_property": ["Our DFT code, r²SCAN single point with density of states (9 atoms, 405 k-points, 2,312-point k-mesh for the density of states, spin-polarised): 78 s on 16 vCPUs (AMD EPYC)."]}}